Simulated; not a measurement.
{"series": "BHN(C(CH3)(NCH(CH3)2))(CH(CH3)2)* → iPr-amd* + BH* (iPr-amd is N,N'-diisopropylacetamidinate, C8H17N2), on the clean faces of conductors", "what_changes": "the face", "about": "These values are gathered from the members' own records, and the series may have further members that aren't given here. A pair of members is compared in the methods that have both. The methods disagree on it if two put it in opposite orders, each by more than any stated margin, and it's otherwise too close to tell if one is within that margin. Signs are counted likewise. A percentage is null where the mean size is within the margin. Agreement between methods doesn't show that they're right.", "quantities": [{"quantity": "the reaction's energy, in eV", "methods_and_checks": ["Plane-wave PAW DFT. rev-vdW-DF2 made the structures and vibrations, from starts that learned potentials proposed, and r²SCAN+rVV10, optB88-vdW and RPBE are single points on those structures. optB88-vdW is close kin to rev-vdW-DF2, so their agreement shows little, and RPBE has no dispersion, so it binds large fragments too weakly. A star marks what is adsorbed. Each fragment is alone in its cell on a clean face, where a film that grows is crowded and rough. Energies are electronic, with no zero-point energy unless they say so. Against 9 binding energies of H, O and small molecules on Ru, Rh and Ir, derived from measurements, the mean absolute error was 0.33 eV (29% of the mean size) in rev-vdW-DF2, 0.49 (43%) in r²SCAN+rVV10, 0.33 (29%) in optB88-vdW and 0.29 (25%) in RPBE. In rev-vdW-DF2, all of them were too strong. RPBE's error is mostly that of NH₃ and two alkanes, which it binds too weakly or not at all. In rev-vdW-DF2, 7 differences between them of over 0.2 eV (0.61 on average) were 25% off, and 100% had the right sign. So rev-vdW-DF2 missed our pass mark (0.2 eV and 25%, with differences under 50% off and 85% right in sign). Trends between faces are barely tested. No measured case had a halogen, a precursor or a large ligand, or was on Mo or a compound."], "members": [{"member": "Co(0001)", "note": "BHN(C(CH3)(NCH(CH3)2))(CH(CH3)2)* changes the cell's moment by -2.0 μB in rev-vdW-DF2, but by +0.4 in r²SCAN+rVV10, so their magnetic states may differ.", "rev-vdW-DF2": 0.69, "r²SCAN+rVV10": 0.78, "optB88-vdW": 0.66, "RPBE": 0.99}, {"member": "Cu(111)", "rev-vdW-DF2": 1.04, "r²SCAN+rVV10": 0.97, "optB88-vdW": 1.0, "RPBE": 1.11}], "agreement": {"margin": 0.05, "all methods but RPBE": {"on_each_member's_sign": {"agree": 2, "disagree": 0}, "on_each_pair's_order": {"agree": 1, "disagree": 0}}, "all methods": {"on_each_member's_sign": {"agree": 2, "disagree": 0}, "on_each_pair's_order": {"agree": 1, "disagree": 0}}, "r²SCAN+rVV10 against rev-vdW-DF2": {"on_each_member's_sign": {"agree": 2, "disagree": 0}, "on_each_pair's_order": {"agree": 1, "disagree": 0}, "mean_difference": 0.01, "mean_absolute_difference_as_percent_of_the_mean_size": 9.2, "mean_absolute_difference_in_changes_between_members_as_percent_of_their_mean_size": 45.7}, "optB88-vdW against rev-vdW-DF2": {"on_each_member's_sign": {"agree": 2, "disagree": 0}, "on_each_pair's_order": {"agree": 1, "disagree": 0}, "mean_difference": -0.035, "mean_absolute_difference_as_percent_of_the_mean_size": 4.0, "mean_absolute_difference_in_changes_between_members_as_percent_of_their_mean_size": 2.9}, "RPBE against rev-vdW-DF2": {"on_each_member's_sign": {"agree": 2, "disagree": 0}, "on_each_pair's_order": {"agree": 1, "disagree": 0}, "mean_difference": 0.185, "mean_absolute_difference_as_percent_of_the_mean_size": 21.4, "mean_absolute_difference_in_changes_between_members_as_percent_of_their_mean_size": 65.7}}}, {"quantity": "the barrier, as the rise from the reactants to the highest of them, the top and the products, in eV", "methods_and_checks": ["Plane-wave PAW DFT. rev-vdW-DF2 made the structures and vibrations, from starts that learned potentials proposed, and r²SCAN+rVV10, optB88-vdW and RPBE are single points on those structures. optB88-vdW is close kin to rev-vdW-DF2, so their agreement shows little, and RPBE has no dispersion, so it binds large fragments too weakly. A star marks what is adsorbed. Each fragment is alone in its cell on a clean face, where a film that grows is crowded and rough. Energies are electronic, with no zero-point energy unless they say so. Against 15 barriers of small molecules on Ru, Rh, Ir and NiAl, derived from measurements (three are those of functionals that match molecular beams, one of them RPBE), the mean absolute error was 0.41 eV (46% of the mean size) in rev-vdW-DF2, 0.50 (55%) in r²SCAN+rVV10, 0.35 (39%) in optB88-vdW and 0.16 (18%) in RPBE. On average rev-vdW-DF2 put the 7 from the gas 0.56 eV (77%) too low, the 5 splittings on the surface 0.29 eV (31%) too low and the 3 recombinations 0.28 eV (22%) too high. In rev-vdW-DF2, 29 differences between them of over 0.2 eV (0.87 on average) were 58% off, and 86% had the right sign. So rev-vdW-DF2 missed our pass mark (0.2 eV and 25%, with differences under 50% off and 85% right in sign). RPBE met it. Trends between faces are barely tested. No measured case had a halogen, a precursor or a large ligand, or was on Mo or a silicide."], "members": [{"member": "Co(0001)", "note": "BHN(C(CH3)(NCH(CH3)2))(CH(CH3)2)* changes the cell's moment by -2.0 μB in rev-vdW-DF2, but by +0.4 in r²SCAN+rVV10, so their magnetic states may differ.", "rev-vdW-DF2": 1.18, "r²SCAN+rVV10": 1.14, "optB88-vdW": 1.17, "RPBE": 1.61}, {"member": "Cu(111)", "rev-vdW-DF2": 1.35, "r²SCAN+rVV10": 1.32, "optB88-vdW": 1.32, "RPBE": 1.6}], "agreement": {"margin": 0.05, "all methods but RPBE": {"on_each_member's_sign": {"agree": 2, "disagree": 0}, "on_each_pair's_order": {"agree": 1, "disagree": 0}}, "all methods": {"on_each_member's_sign": {"agree": 2, "disagree": 0}, "on_each_pair's_order": {"agree": 0, "disagree": 0, "too_close_to_tell": 1}}, "r²SCAN+rVV10 against rev-vdW-DF2": {"on_each_member's_sign": {"agree": 2, "disagree": 0}, "on_each_pair's_order": {"agree": 1, "disagree": 0}, "mean_difference": -0.035, "mean_absolute_difference_as_percent_of_the_mean_size": 2.8, "mean_absolute_difference_in_changes_between_members_as_percent_of_their_mean_size": 5.9}, "optB88-vdW against rev-vdW-DF2": {"on_each_member's_sign": {"agree": 2, "disagree": 0}, "on_each_pair's_order": {"agree": 1, "disagree": 0}, "mean_difference": -0.02, "mean_absolute_difference_as_percent_of_the_mean_size": 1.6, "mean_absolute_difference_in_changes_between_members_as_percent_of_their_mean_size": 11.8}, "RPBE against rev-vdW-DF2": {"on_each_member's_sign": {"agree": 2, "disagree": 0}, "on_each_pair's_order": {"agree": 0, "disagree": 0, "too_close_to_tell": 1}, "mean_difference": 0.34, "mean_absolute_difference_as_percent_of_the_mean_size": 26.9, "mean_absolute_difference_in_changes_between_members_as_percent_of_their_mean_size": 105.9}}}]}